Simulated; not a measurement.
{"formula": "CaIrGa", "space_group": "Pnma", "property": "orbital make-up of the electronic states", "method": {"name": "r²SCAN, with Löwdin's projections of the states", "program": "our DFT code", "known_error": "In our tests on 61 crystals, our DFT code and VASP agreed within 0.05 eV on a centre and 1 point on a share nine times in ten, but another choice of orbitals often changes a share by 10 to 60% of itself, and typically moves a centre by 0.1 eV, or by 0.3 for an early metal's d and 0.7 for a metal's p."}, "notes": ["Our DFT code projects the states on free atoms' orbitals, made orthogonal by Löwdin's method, and our own script averages over energy, so counts and shares are approximate.", "A shell's centre is the mean energy of the middle 80% of its filled states, over all its element's atoms, and its marks are the means around their 10% and 90% points. Its count includes its share of the bonds, so a formally empty shell has one too.", "Energies are from the Fermi level, and states are counted down to −12 eV, or −17 for Ga 4s and Ga 4p. A shell may have gaps between its marks, so its centre is a mean and needn't be a level. Weight in a distant band can pull a mark far out, and the centre too.", "Densities of states are of both spins, and are converged to about 5%, except beside narrow peaks and in dips. Those at the Fermi level are averaged over about 0.1 eV, so beside a steep edge they take in its tail.", "The rest of the states lies in shells that aren't named, such as most elements' outer s, or in no orbital, as between the atoms. Most metals' empty p shells aren't projected on, so their neighbours' counts and shares take in part of that weight.", "The empty d shell of Ca is projected on for the shares, and not for the counts.", "The d shell of Ca is wide enough to take in part of the neighbours' states, so its weight at the Fermi level can be too high.", "These states are calculated without spin–orbit coupling, which would split Ir 5d."], "values": {"filled_shells": {"Ir 5d": {"electrons_per_atom": 8.4, "centre_eV": -2.36, "lower_mark_eV": -3.9, "upper_mark_eV": -1.2}, "Ga 4s": {"electrons_per_atom": 1.4, "centre_eV": -6.84, "lower_mark_eV": -8.4, "upper_mark_eV": -2.3}, "Ga 4p": {"electrons_per_atom": 2.3, "centre_eV": -3.17, "lower_mark_eV": -5.0, "upper_mark_eV": -0.9}}, "states_at_the_fermi_level_per_eV_per_atom": 0.43, "mean_states_per_eV_per_atom_in_ranges_from_the_fermi_level": {"−1.5 to 0 eV": 0.5, "−0.3 to 0 eV": 0.34, "0 to 0.3 eV": 0.51, "0 to 1.5 eV": 0.52}, "shares_at_the_fermi_level_percent": {"Ir 5d": 34, "Ga 4p": 32, "Ca 3d": 18, "Ga 4s": 5, "the rest": 11}, "states_at_the_fermi_level_per_eV_per_atom_of_its_element": {"Ca 3d": 0.23, "Ir 5d": 0.43, "Ga 4s": 0.063, "Ga 4p": 0.41}}, "structure": {"cell": {"a": 7.233, "b": 4.4, "c": 7.231}, "sites": [["Ca", "4c", 0.0082, 0.25, 0.1865], ["Ir", "4c", 0.3234, 0.25, 0.9171], ["Ga", "4c", 0.1786, 0.25, 0.5968]], "relaxed_in": "r²SCAN", "starting_structure": "a calculated one from the Open Quantum Materials Database"}, "ground_state": {"method": "r²SCAN", "program": "our DFT code", "energy_above_hull_meV_per_atom": 0, "magnetic_order": "none"}, "notes_on_the_results": {"notes": ["Within 1.5 eV of the Fermi level the density of states, per eV and atom and averaged over about 0.1 eV, is highest (1.25) at the lower end of that range. Within 1.5 eV of the Fermi level it is lowest (0.26) at −0.35 eV."]}, "run_times": {"this_property": ["Our DFT code, r²SCAN single point with density of states, 2 runs (12 atoms, 200 k-points, 1,215-point k-mesh for the density of states): 25 to 28 s each on 16 vCPUs (AMD EPYC).", "Of these, the runs added for the analysis of the shells (methods run: r²SCAN) used 6.7 vCPU-minutes.", "Of these, the runs added for the analysis of the Fermi level (methods run: r²SCAN) used 7.5 vCPU-minutes.", "A calculation may also rest on runs that weren't added for it."]}}